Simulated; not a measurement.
{"formula": "Ag2CdSiTe2Se2", "space_group": "Fmm2", "property": "Seebeck coefficient against doping and temperature", "of": {"carriers": "electrons"}, "method": {"name": "Boltzmann equation at a constant relaxation time, on r²SCAN's bands with spin–orbit coupling and without rVV10", "program": "The DFT code and BoltzTraP2 26.3.1", "known_error": "In our tests on 18 doped crystals with gaps under 1 eV in r²SCAN, it missed 76 measured coefficients by 24 μV/K in the median, and nine in ten by under 100."}, "notes": ["BoltzTraP2 interpolated the bands from 311 k-points that symmetry leaves distinct, and misses further points near the edges by about 1 meV.", "The undoped values hang on the gap, and the coefficient above all on the assumption that electrons and holes have the same relaxation time. At 300 K they hold only for a perfect crystal, since a real one's defects can outnumber so few carriers.", "Each mass is that of one parabolic band with as many electrons and the same conductivity or Seebeck coefficient. Those are of the electrons alone, and count the undoped crystal's own among them.", "The values without an axis are for grains of all orientations side by side.", "While one sign of carrier conducts, the coefficient depends on how the relaxation time changes with energy, and not on its length. The second set of values has scattering in proportion to the density of states, which in doped crystals missed measurements by more, nearly always falling short, and sometimes had the wrong sign.", "Doping only moves the Fermi level in the static crystal's bands, which is crude at 10²¹ per cm³. Phonon drag and polarons are left out, and whether the crystal can be so doped or so heated isn't calculated.", "The remaining notes are on the crystal's structure and ground state.", "r²SCAN+rVV10 puts Cu's and Ag's filled d levels too high, so such a compound's gap is typically 0.6 to 1.1 eV too narrow, and can close."], "caution": "Some of these results are doubtful; see the notes after them.", "structure": {"cell": {"a": 8.439, "b": 8.712, "c": 12.215}, "sites": [["Ag", "8b", 0.25, 0.25, 0], ["Cd", "4a", 0, 0, 0.2311], ["Si", "4a", 0, 0, 0.7289], ["Te", "8c", 0, 0.2275, 0.8553], ["Se", "8d", 0.2205, 0, 0.6175]], "relaxed_in": "r²SCAN+rVV10", "starting_structure": "a calculated one from the Open Quantum Materials Database"}, "values": {"net_doping_per_cm3": [1e+18, 1e+19, 1e+20, 1e+21], "seebeck_coefficient_microvolt_per_K": {"300 K": [-218, -76, -41, null], "600 K": [-298, -145, -78, null], "900 K": [-194, -201, -114, null]}, "seebeck_coefficient_with_scattering_by_density_of_states_microvolt_per_K": {"300 K": [-166, -35, 9, null], "600 K": [-243, -77, 14, null], "900 K": [-218, -116, 3, null]}, "seebeck_coefficient_by_axis_microvolt_per_K": {"a": {"300 K": [-218, -76, -48, null], "600 K": [-286, -148, -91, null], "900 K": [-87, -204, -133, null]}, "b": {"300 K": [-218, -75, -35, null], "600 K": [-304, -141, -66, null], "900 K": [-265, -198, -99, null]}, "c": {"300 K": [-216, -76, -37, null], "600 K": [-307, -144, -70, null], "900 K": [-280, -203, -103, null]}}, "conductivity_over_relaxation_time_1e18_per_ohm_m_s": {"300 K": [0.22, 1.9, 11, null], "600 K": [0.21, 1.7, 11, null], "900 K": [0.49, 1.6, 10, null]}, "conductivity_over_relaxation_time_by_axis_1e18_per_ohm_m_s": {"a": {"300 K": [0.24, 2.0, 14, null], "600 K": [0.22, 1.9, 13, null], "900 K": [0.62, 1.8, 13, null]}, "b": {"300 K": [0.23, 1.9, 10, null], "600 K": [0.21, 1.8, 9.9, null], "900 K": [0.45, 1.6, 9.2, null]}, "c": {"300 K": [0.2, 1.7, 9.8, null], "600 K": [0.18, 1.6, 9.3, null], "900 K": [0.4, 1.4, 8.7, null]}}, "undoped_seebeck_coefficient_microvolt_per_K": {"300 K": -479, "600 K": -232, "900 K": -156}, "undoped_seebeck_coefficient_with_scattering_by_density_of_states_microvolt_per_K": {"300 K": -746, "600 K": -364, "900 K": -234}, "undoped_seebeck_coefficient_by_axis_microvolt_per_K": {"a": {"300 K": -205, "600 K": -51, "900 K": -13}, "b": {"300 K": -639, "600 K": -355, "900 K": -264}, "c": {"300 K": -736, "600 K": -391, "900 K": -284}}, "undoped_conductivity_over_relaxation_time_1e18_per_ohm_m_s": {"300 K": 0.00024, "600 K": 0.055, "900 K": 0.42}, "undoped_conductivity_over_relaxation_time_by_axis_1e18_per_ohm_m_s": {"a": {"300 K": 0.00031, "600 K": 0.072, "900 K": 0.57}, "b": {"300 K": 0.00023, "600 K": 0.05, "900 K": 0.37}, "c": {"300 K": 0.00019, "600 K": 0.043, "900 K": 0.32}}, "undoped_carriers_of_each_sign_per_cm3": {"300 K": 890000000000000.0, "600 K": 2.3e+17, "900 K": 2.1e+18}, "fermi_level_above_the_conduction_band_bottom_eV": {"300 K": [0.01, 0.13, 0.4, null], "600 K": [-0.05, 0.1, 0.38, null], "900 K": [-0.07, 0.06, 0.35, null]}, "conductivity_mass_in_electron_masses": {"300 K": [0.13, 0.15, 0.25, null], "600 K": [0.14, 0.16, 0.26, null], "900 K": [0.17, 0.19, 0.27, null]}, "seebeck_mass_in_electron_masses": {"300 K": [0.11, 0.12, 0.29, null], "600 K": [0.12, 0.13, 0.29, null], "900 K": [0.15, 0.16, 0.3, null]}, "highest_power_factor_over_relaxation_time_1e10_W_per_m_K2_s": {"300 K": 2.1, "600 K": 7.9, "900 K": 17}, "doping_at_that_power_factor_per_cm3": {"300 K": 2e+20, "600 K": 2e+20, "900 K": 3e+20}, "seebeck_coefficient_at_that_power_factor_microvolt_per_K": {"300 K": -33, "600 K": -64, "900 K": -92}, "with_a_coefficient_of_at_least_100_microvolt_per_K": {"highest_power_factor_over_relaxation_time_1e10_W_per_m_K2_s": {"300 K": 1.2, "600 K": 4.0, "900 K": 16}, "doping_at_that_power_factor_per_cm3": {"300 K": 3e+18, "600 K": 3e+19, "900 K": 2e+20}, "seebeck_coefficient_at_that_power_factor_microvolt_per_K": {"300 K": -133, "600 K": -101, "900 K": -100}}, "gap_of_these_bands_eV": 0.45}, "ground_state": {"method": "r²SCAN+rVV10", "program": "dft", "energy_above_hull_meV_per_atom": 70, "magnetic_order": "none"}, "notes_on_the_results": {"notes": ["The undoped crystal's own electrons and holes change the coefficient by 10 μV/K or more up to 10¹⁸ per cm³ at 600 K and up to 10¹⁸ at 900 K, and the second set's often at heavier doping and lower temperature too. Those values hang on the gap, and on giving electrons and holes the same relaxation time. r²SCAN usually makes a gap too narrow. HSE06 gives these bands a gap of 0.91 eV.", "The bands have a gap of 0.45 eV, against a gap of 0.46 eV without spin–orbit coupling.", "Within 0.3 eV of their bottom, the conduction bands have minima at Γ (one valley).", "A null Seebeck coefficient at one doping is where the Fermi level would lie over 0.5 eV beyond the gap, which wasn't calculated.", "The highest power factor is sought among the dopings of 10¹⁷ to 10²¹ per cm³ that give the coefficient the carriers' own sign, and leave the Fermi level within 0.5 eV of the gap. At 300, 600 and 900 K it is still rising at one of those limits. At 300, 600 and 900 K its coefficient is under 100 μV/K in size, so the carriers' own conduction of heat would leave a poor thermoelectric."]}, "run_times": {"this_property": ["r²SCAN single point, 2 runs (8 atoms): 12 s (45 k-points) and 18 s (180 k-points) on 4 vCPUs (AMD EPYC).", "r²SCAN single point with band energies (8 atoms, 96 k-points, bands at 115 k-points): 15 s on 16 vCPUs (AMD EPYC).", "r²SCAN single point with band energies (8 atoms, 96 k-points, bands at 8 k-points): 12 s on 4 vCPUs (AMD EPYC).", "r²SCAN+SOC single point with band energies, 4 runs (8 atoms, 96 k-points): from 21 s (bands at 33 k-points) to 50 s (bands at 161 k-points) on 16 vCPUs (AMD EPYC), summing to 2.1 min.", "BoltzTraP2, band interpolation and Boltzmann transport (8 atoms, 10 bands, 311 irreducible k-points): 11 s on 4 vCPUs (AMD EPYC).", "BoltzTraP2, band interpolation and search for valleys (8 atoms, 10 bands, 311 irreducible k-points): 10 s on 4 vCPUs (AMD EPYC).", "Together these used 43 vCPU-minutes."]}}